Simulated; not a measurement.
{"formula": "LaCu2GeP", "space_group": "P4/nmm", "property": "electric field gradients and quadrupole couplings", "method": {"name": "r²SCAN", "program": "dft", "known_error": "In our tests on 74 crystals, 83 quadrupole couplings of various elements lay typically 10% from the measured ones, and within 25% four times in five, though small ones can be far off."}, "notes": ["The gradients are for atoms at rest. Vzz is the tensor's principal value of largest size. A coupling is the size of eQVzz/h, for the isotope's tabulated quadrupole moment Q (Stone, IAEA, INDC(NDS)-0833, 2021). A site's number counts its element's sites in the structure's order."], "caution": "Some of these results are doubtful; see the notes after them.", "structure": {"origin_choice": 2, "cell": {"a": 4.164, "c": 9.934}, "sites": [["La", "2c", 0.25, 0.25, 0.2425], ["Cu", "2a", 0.75, 0.25, 0], ["Cu", "2c", 0.25, 0.25, 0.6364], ["Ge", "2b", 0.75, 0.25, 0.5], ["P", "2c", 0.25, 0.25, 0.8703]], "relaxed_in": "r²SCAN", "starting_structure": "a guess, made by putting other elements into another crystal's structure, and relaxing or resizing it with learned potentials"}, "values": {"sites": {"La": {"Vzz_1e21_V_per_m2": 4.3, "asymmetry": 0.0, "isotope": "139La", "quadrupole_coupling_size_MHz": 21.4, "highest_NQR_line_MHz": 4.59}, "Cu1": {"Vzz_1e21_V_per_m2": -0.23, "asymmetry": 0.0, "Vzz_axis": "along c", "isotope": "63Cu", "quadrupole_coupling_size_MHz": 1.23, "highest_NQR_line_MHz": 0.615}, "Cu2": {"Vzz_1e21_V_per_m2": -0.91, "asymmetry": 0.0, "Vzz_axis": "along c (towards a neighbouring P)", "isotope": "63Cu", "quadrupole_coupling_size_MHz": 4.82, "highest_NQR_line_MHz": 2.41}, "Ge": {"Vzz_1e21_V_per_m2": -14.3, "asymmetry": 0.0, "isotope": "73Ge", "quadrupole_coupling_size_MHz": 67.9, "highest_NQR_line_MHz": 11.3}, "P": {"Vzz_1e21_V_per_m2": 1.68, "asymmetry": 0.0}}}, "ground_state": {"method": "r²SCAN", "program": "dft", "energy_above_hull_meV_per_atom": 0, "magnetic_order": "none"}, "notes_on_the_results": {"notes": ["At Cu2, a coarser mesh of k-points changes the gradient by 6%.", "By Löwdin's projections, Cu1's d orbitals hold 9.72 electrons, and dxy + dx²−y² − (dxz + dyz)/2 − dz² is +0.02, with z along the axis of Vzz; Cu2's d orbitals hold 9.68 electrons, and dxy + dx²−y² − (dxz + dyz)/2 − dz² is +0.01, with z along the axis of Vzz. These counts move charge from anions to cations, so they compare only between sites with like neighbours, and to about 0.03 electron. A positive imbalance makes Vzz more positive, but uneven p orbitals, which aren't counted, often outweigh it.", "At La, Ge and P, a coarser mesh of k-points may change the gradient by up to a quarter, or by 0.04 × 10²¹ V/m² where it is small."]}, "run_times": {"this_property": ["r²SCAN single point with electric field gradients, 2 runs (10 atoms): 16 s (1,152 k-points) and 18 s (2,352 k-points) on 16 vCPUs (AMD EPYC).", "r²SCAN single point (10 atoms, 576 k-points): 47 s on 4 vCPUs (Intel Xeon).", "Together these used 12 vCPU-minutes."]}}